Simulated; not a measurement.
{"formula": "Na3ZnF6", "space_group": "P2_1/c", "property": "orbital make-up of the electronic states", "method": {"name": "r²SCAN, with Löwdin's projections of the states", "program": "our DFT code", "known_error": "In our tests on 61 crystals, our DFT code and VASP agreed within 0.05 eV on a centre and 1 point on a share nine times in ten, but another choice of orbitals often changes a share by 10 to 60% of itself, and typically moves a centre by 0.1 eV, or by 0.3 for an early metal's d and 0.7 for a metal's p."}, "notes": ["Our DFT code projects the states on free atoms' orbitals, made orthogonal by Löwdin's method, and our own script averages over energy, so counts and shares are approximate.", "A shell's centre is the mean energy of the middle 80% of its filled states, over all its element's atoms, and its marks are the means around their 10% and 90% points. Its count includes its share of the bonds, so a formally empty shell has one too.", "What a shell has below the lowest energy that is counted, as in the 2s bands of N, O and F, is left out, so its count can be short.", "In our tests against measurement (in arXiv:1505.05245 and arXiv:2007.11150), r²SCAN put the d states of Zn and Cd 1.6 to 3.2 eV too high.", "Energies are from the valence-band top, and states are counted down to −12 eV, or −17 for Zn 3d. A shell may have gaps between its marks, so its centre is a mean and needn't be a level. Weight in a distant band can pull a mark far out, and the centre too.", "The shares of the highest filled and the lowest empty state are means over any states that are degenerate with them. Those within 0.3 eV can differ, since a flatter band nearby can outweigh that state.", "The rest of the states lies in shells that aren't named, such as most elements' outer s, or in no orbital, as between the atoms. Most metals' empty p shells aren't projected on, so their neighbours' counts and shares take in part of that weight.", "The remaining notes are on the crystal's structure and ground state.", "r²SCAN can choose the wrong magnetic order, or give one to a crystal that really has none."], "caution": "The crystal's structure or ground state is in some doubt; see the notes after the results.", "values": {"filled_shells": {"Zn 3d": {"electrons_per_atom": 9.6, "centre_eV": -4.76, "lower_mark_eV": -5.6, "upper_mark_eV": -1.9}, "F 2p": {"electrons_per_atom": 5.7, "centre_eV": -1.81, "lower_mark_eV": -4.0, "upper_mark_eV": -0.8}}, "shares_within_0.3_eV_of_the_valence_band_top_percent": {"F 2p": 78, "Zn 3d": 21, "the rest": 2}, "shares_within_0.3_eV_of_the_conduction_band_bottom_percent": {"F 2p": 71, "Zn 3d": 27, "the rest": 1}, "shares_of_the_highest_filled_state_percent": {"F 2p": 78, "Zn 3d": 21, "the rest": 1}, "shares_of_the_lowest_empty_state_percent": {"F 2p": 71, "Zn 3d": 27, "the rest": 1}, "other_spins_edge_below_the_valence_band_top_eV": 0.4, "other_spins_edge_above_the_conduction_band_bottom_eV": 6.62, "top_and_bottom_have_opposite_spins": false}, "structure": {"cell": {"a": 5.389, "b": 5.756, "c": 9.538, "beta": 124.43}, "sites": [["Na", "2a", 0, 0, 0], ["Na", "4e", 0.2261, 0.0681, 0.7492], ["Zn", "2d", 0.5, 0, 0.5], ["F", "4e", 0.1667, 0.1741, 0.4479], ["F", "4e", 0.2445, 0.7149, 0.422], ["F", "4e", 0.3966, 0.0576, 0.2718]], "relaxed_in": "r²SCAN", "starting_structure": "a calculated one from the Alexandria database"}, "ground_state": {"method": "r²SCAN", "program": "our DFT code", "energy_above_hull_meV_per_atom": 0, "magnetic_order": "ferromagnetic", "kind_of_order_is_decided_in_this_method": false}, "notes_on_the_results": {"notes": ["The remaining notes are on the crystal's structure and ground state.", "The magnetic order is undecided, since the lowest states are too close to rank with confidence.", "In r²SCAN, a gap as narrow as this crystal's is often half the real one, or less."]}, "run_times": {"this_property": ["Our DFT code, r²SCAN single point with density of states (20 atoms, 210 k-points, 770-point k-mesh for the density of states, spin-polarised): 2.0 min on 16 vCPUs (Intel Xeon)."]}}